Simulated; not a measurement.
{"formula": "ErRh3Si2", "space_group": "P6/mmm", "property": "relaxed structure and formation energy", "method": {"name": "r²SCAN", "program": "our DFT code", "known_error": "On compounds of trivalent lanthanides with 4f in the core in our tests, it missed measured volumes by 1.5% and five formation enthalpies by 0.1 eV per atom on average. Its competing phases and elements may have used any of our builds. Put on one zero, their energies agreed within 0.13 meV per atom in nine of ten, but about one magnetic run in fifty ended in another state."}, "notes": ["A learned potential took the relaxation's first steps, and DFT finished it. No distortion of lower symmetry was looked for, except any that an order of spins or orbitals brings, so the crystal may be unstable against one.", "The hull is built from a list of measured and predicted phases of these elements, in the same method. Most of those were relaxed by a learned potential and then loosely by DFT, which in a few left the potential's cell as it was.", "The states at the Fermi level are averaged over about 0.1 eV.", "The formation energy is relative to hcp Er (taken without spin, though weak 5d moments would lower that metal by about 20 meV per atom in r²SCAN with 4f frozen), fcc Rh and diamond Si.", "A real form can lie above another if it is made at high pressure or temperature. DFT can also misrank two forms, as r²SCAN puts rutile above anatase, and hcp Co above bcc.", "Er is calculated as trivalent, with its 4f electrons held in the core, so their moment and levels are left out. Its PAW file is pslibrary's, regenerated with an added f projector that was set by agreement with VASP.", "Holding 4f in the core leaves false steps in formation energy from one lanthanide to the next. The energy above the hull mostly cancels these steps. A frozen 4f shell overstates the lanthanides' contraction."], "values": {"formation_energy_eV_per_atom": -1.081, "energy_above_hull_meV_per_atom": 55, "band_gap_eV": 0.0, "states_at_fermi_level_per_eV_per_atom": 0.25, "unenhanced_sommerfeld_coefficient_mJ_per_K2_per_mol_of_atoms": 0.58, "density_g_per_cm3": 9.38, "volume_Å3_per_atom": 15.7, "magnetic_order_without_4f_moments": "none", "dimensions_of_bonding": 3, "is_polar": false, "nearest_neighbours_Å": {"Rh–Si": 2.41, "Er–Si": 3.16}, "neighbours": {"Er": "6 Si at 3.16 Å, 12 Rh at 3.28 Å and 2 Er at 3.64 Å", "Rh": "4 Si at 2.41 Å, 4 Rh at 2.73 Å and 4 Er at 3.28 Å", "Si": "6 Rh at 2.41 Å, 3 Er at 3.16 Å and 3 Si at 3.16 Å"}, "lowest_mixture_of_other_formulas": [{"formula": "ErRh4Si2", "space_group": "Pnma", "share_of_atoms": 0.583, "formation_energy_eV_per_atom": -1.038, "structure_is_from": "OQMD"}, {"formula": "ErRh2Si2", "space_group": "I4/mmm", "share_of_atoms": 0.417, "formation_energy_eV_per_atom": -1.195, "structure_is_from": "the Materials Project"}], "energy_above_that_mixture_meV_per_atom": 23}, "structure": {"cell": {"a": 5.468, "c": 3.638}, "sites": [["Er", "1a", 0, 0, 0], ["Rh", "3g", 0.5, 0, 0.5], ["Si", "2c", "1/3", "2/3", 0]], "relaxed_in": "r²SCAN", "before_relaxation": {"source": "a calculated one from the Materials Project", "space_group": "P6/mmm", "cell": {"a": 5.435, "c": 3.607}, "sites": [["Er", "1a", 0, 0, 0], ["Rh", "3g", 0.5, 0, 0.5], ["Si", "2c", "1/3", "2/3", 0]]}}, "notes_on_the_results": {"notes": ["The crystal lies 55 meV per atom above another structure of this formula, one from the Materials Project in space group Imma. That structure has a formation energy of −1.136 eV per atom and 15.5 Å³ per atom, and is listed with 12 atoms in its primitive cell. On its own mesh of k-points, that structure's gap is zero in r²SCAN. The Materials Project or the COD lists a sample in that space group.", "The relaxed crystal is itself among the listed phases, one from the Materials Project, and the Materials Project or the COD lists a sample in its space group.", "No lower state came from starting with parallel spins."]}, "run_times": {"relaxation_and_ground_state": ["The learned potential PET-OMat, first guess at the structure, which DFT may not use (6 atoms): 13 s on 4 vCPUs (Intel Xeon).", "Our DFT code, r²SCAN single point, 5 runs (6 atoms): from 7 s (490 k-points, light settings) to 10 s (1,134 k-points) on 4 vCPUs (AMD EPYC), summing to 43 s.", "Our DFT code, r²SCAN relaxation (6 atoms, 490 k-points, 5 steps): 11 s on 4 vCPUs (AMD EPYC).", "Our DFT code, r²SCAN relaxation (6 atoms, 1,134 k-points, 4 steps): 8 s on 16 vCPUs (AMD EPYC).", "Our DFT code, r²SCAN single point with band energies (6 atoms, 539 k-points, bands at 190 k-points): 11 s on 4 vCPUs (AMD EPYC).", "Together these used 7.3 vCPU-minutes."]}}